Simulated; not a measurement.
{"formula": "Ba5Bi2O2", "space_group": "P4/mmm", "property": "lattice thermal conductivity", "of": {"temperature_K": 300}, "method": {"name": "the phonons' Boltzmann equation with three-phonon, four-phonon and isotope scattering, and wave-like tunnelling between branches, on forces from r²SCAN+rVV10", "program": "The DFT code, phono3py 4.13 and FourPhonon 1.3, with our own scripts for the force constants", "known_error": "In our tests near 300 K, some in PBEsol, crystals that were too anharmonic for this method or had imaginary modes came out at 0.3 to 4 times the measured value."}, "notes": ["The crystal is taken as perfectly ordered, and any mixing of its elements on one kind of site, as in a solid solution, would usually lower the conductivity, and greatly if their masses differ widely.", "An element's sites are numbered in the order in which the structure lists them.", "Wavevectors q are in the reciprocal axes of the conventional cell.", "The vibrations are calculated without spin–orbit coupling, which can shift them with such heavy atoms.", "The remaining notes are on the crystal's structure and ground state.", "Without spin–orbit coupling, the gap in r²SCAN+rVV10 of a compound of Pb, Bi or Po can be far wider than the real one, as it is in PbTe and Bi₂Te₃.", "With spin–orbit coupling a gap in r²SCAN+rVV10 is usually too narrow, so it needn't be nearer the real one than the gap without."], "caution": "Some of these results are doubtful; see the notes after them.", "values": {"conductivity_W_per_m_K": null}, "structure": {"cell": {"a": 5.361, "c": 10.604}, "sites": [["Ba", "1a", 0, 0, 0], ["Ba", "4i", 0, 0.5, 0.28], ["Bi", "1c", 0.5, 0.5, 0], ["Bi", "1d", 0.5, 0.5, 0.5], ["O", "2g", 0, 0, 0.2409]], "relaxed_in": "r²SCAN+rVV10", "starting_structure": "a calculated one from the Alexandria database"}, "ground_state": {"method": "r²SCAN+rVV10", "program": "dft", "energy_above_hull_meV_per_atom": 42, "magnetic_order": "none"}, "notes_on_the_results": {"notes": ["The conductivity isn't settled, since at 300 K the calculated widths of its phonons are on average 9.3% of their frequencies, and we trust this perturbation theory only up to 8%. The fitted force constants give no imaginary phonon.", "The solution itself came to 1.00 W/(m K), as a mean over directions. That and the figures below may be far off, and count as no values. In our tests, crystals that were too anharmonic mostly came out at 0.4 to 0.9 times their measured conductivities, but CuI at 4 times. The force constants were fitted to the forces in 86 randomly displaced supercells, with Born charges found by perturbation theory with r²SCAN.", "By direction, the solution came to 1.08 W/(m K) in the plane of a and b, and 0.85 along c.", "The heat capacity is 1.18 MJ/(m³ K). In displacements as large as classical thermal motion's, the cubic forces are 19% of the harmonic ones. The strongest bonds set that figure, which says little of a loosely held atom. Over all the modes, most of which carry little heat, the phonons' widths are on average 9.3% of their frequencies. Four-phonon collisions make 19% of the scattering of those that carry the heat.", "Half of the heat is carried by phonons below 36 cm⁻¹, and nine tenths below 123, in a spectrum that reaches 354 and whose widest gap runs from 304 to 328. Half is carried by free paths of over 5.1 nm, in modes that hold 4.0% of the heat capacity. Half is carried by phonons that are faster than 1.6 km/s, and half by those that live longer than 4.3 ps. These medians follow whichever modes still carry the heat, so more scattering can raise them.", "By frequency, in steps of 20 cm⁻¹ from zero, the shares of the heat are 22, 33, 15, 10, 7, 3, 1, 2, 1 and 2%, with 4% above 200. By branch, counted from the lowest at each wavevector, the first 6 carry 15, 24, 16, 5, 3 and 2%, and the other 21 together 35%.", "These are the 8 modes with the largest shares of the heat on this mesh of 1,183 wavevectors, each with its number of equivalent wavevectors, its frequency, speed and lifetime, and their joint share: branch 2 at q = (1/13, 0, 0), ×4, 11 cm⁻¹, 2.2 km/s, 70 ps, 3.4%; branch 3 at q = (0, 0, 1/7), ×2, 15 cm⁻¹, 3.3 km/s, 49 ps, 2.6%; branch 2 at q = (1/13, 0, 1/7), ×8, 13 cm⁻¹, 1.9 km/s, 33 ps, 2.2%; branch 3 at q = (1/13, 0, 1/7), ×8, 20 cm⁻¹, 3.0 km/s, 11 ps, 1.7%; branch 1 at q = (1/13, 0, 0), ×4, 8 cm⁻¹, 1.7 km/s, 43 ps, 1.3%; branch 2 at q = (1/13, 1/13, 1/7), ×8, 16 cm⁻¹, 1.9 km/s, 21 ps, 1.3%; branch 3 at q = (1/13, 1/13, 1/7), ×8, 27 cm⁻¹, 3.1 km/s, 7.2 ps, 1.1%; branch 2 at q = (2/13, 1/13, 1/7), ×16, 21 cm⁻¹, 1.8 km/s, 12 ps, 1.0%. The modes nearest Γ also stand for the longer waves that the mesh misses, so their shares, and those of the lowest frequencies, depend on the mesh. The four-phonon rates are sampled at random, so the lifetime and share of a mode that is scattered mostly that way can be far off.", "It would be 21% higher without four-phonon scattering, the same with one isotope of each element, and 1% higher by relaxation times. Tunnelling between modes gives 18% of it, or 0.18 W/(m K), which is left out of the shares of the heat above. Our own correction for the longest sound waves, which phono3py's mesh samples poorly, gives 6% of the conductivity. In grains of 100 nm, whose walls scatter every phonon, it is 0.88 W/(m K), or 88% as much. Of the heat in those grains, tunnelling aside, half is carried below 41 cm⁻¹ and nine tenths below 148, and the lowest three branches carry 49%. With the bulk crystal's tunnelling, the conductivity within such a grain is 0.97 W/(m K) along a, 0.97 along b and 0.71 along c. Tunnelling isn't calculated again for the mean values without four-phonon scattering, with one isotope of each element and in grains, but is held at 0.18 W/(m K).", "By the fitted force constants, the lowest optical mode at Γ is 40 cm⁻¹, moving the atoms mostly perpendicular to c, with 59% of its kinetic energy on Bi (40% on Bi1 and 19% on Bi2) and 41% on Ba (23% on Ba1 and 18% on Ba2); and the lowest mode of the waves that double the cell, at M, is 16 cm⁻¹, moving the atoms mostly perpendicular to c, with 100% of its kinetic energy on Ba (100% on Ba2). Under 40 cm⁻¹ the fit can be off by tens of cm⁻¹, and can hide a weak instability.", "At 300 K its phonons are strongly damped. Heat then also shifts their frequencies, which is left out, and can change the value by a third or more.", "A separate calculation of its harmonic spectrum, by frozen waves, found no imaginary mode at its own wavevectors."]}, "run_times": {"this_property": ["Drawing of randomly displaced supercells: 1 s on 4 vCPUs (AMD EPYC).", "r²SCAN+rVV10 single point, 90 runs: from 11 s (27 atoms, 16 k-points) to 2.1 min (45 atoms, 3×3×3 k-mesh) on 16 vCPUs, summing to 46 min.", "r²SCAN DFPT permittivity and Born charges with their ground state (9 atoms, 128 k-points, further k-points of its own for the field's response): 93 s on 4 vCPUs (Intel Xeon 6975P-C).", "phono3py and FourPhonon, phonon Boltzmann transport with three-phonon scattering and randomly sampled four-phonon processes, after a fit of force constants to given forces (9 atoms, 1,183 three-phonon q-points): 4.1 min on 16 vCPUs (Intel Xeon).", "Together these used 13 vCPU-hours."]}}